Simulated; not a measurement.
{"step": "CH2C(CH2)NH2* → CH2C(CH2)NH* + H*", "face": "δ-Ni₂Si(100)", "about": "Part of a network of reactions for the thermal atomic layer deposition of Ni2Si on itself. The slab was cut from the crystal at rev-vdW-DF2's lattice (a = 5.016, b = 3.715, c = 7.040 Å), and is 6.9 Å thick, with its lowest 44% of atoms held and Ni outermost. In rev-vdW-DF2 it had the lowest surface energy, by only 1 to 3%, of 57 endings of 9 low-index faces that aren't polar, each in its smallest cell, at chemical potentials midway between those of the film's equilibria with its two neighbouring solids. In rev-vdW-DF2's tests of this slab with Cl, CO and an adatom, a finer k-mesh than the energies' moved an energy of adsorption by up to 0.007 eV (0.5%), a wider cell (where the site was the same) by 0.009 eV (0.7%), and more held layers by 0.07 eV (5.0%), where the percentages are of those energies' mean size. The film is taken to be this form of the crystal, though it may grow in another, or be amorphous.", "method": "Plane-wave PAW DFT in our DFT code. rev-vdW-DF2 made the structures and vibrations, from starts that learned potentials proposed, and r²SCAN+rVV10, optB88-vdW and RPBE are single points on those structures. optB88-vdW is close kin to rev-vdW-DF2, so their agreement shows little, and RPBE has no dispersion, so it binds large fragments too weakly. A star marks what is adsorbed. Each fragment is alone in its cell on a clean face, where a film that grows is crowded and rough. Energies are electronic, with no zero-point energy unless they say so. The slab is Ni48Si24, with its lowest 32 atoms held, in a cell of 1.05 nm² by 22.5 Å, with a dipole correction. Its k-mesh is 2×2 shifted for structures and 3×3 for energies, which are extrapolated from a Gaussian smearing of 0.2 eV. Each energy had a search for lower electronic states. rev-vdW-DF2's also tested for a magnet, and the other methods have spin only where it found one. Wavenumbers are with the slab held still, so by the reduced mass the stretch of a bond to one of its atoms is too low, by up to about half where that atom is much the lighter. Reactants and products are each at their lowest found, and apart, from runs that aren't among those timed here. Atoms count as bonded within 1.22 times the sum of their covalent radii plus 0.1 Å, and hollows of different stacking aren't told apart.", "search": "The learned potential PET-MAD began 18 scans and 40 guesses with the bonds half made, and refined the lowest, which it also tried at 24 other places. Another learned potential climbed from 32 copies of the lowest tops. DFT tried 4 of the lowest paths, and a lower one may exist. Moves between sites and conformers are taken to be faster than the step. One calculator jumped between all these structures, which is the likely cause of any warning on its trajectory's energy.", "known_errors": ["Against 15 barriers of small molecules on Ru, Rh, Ir and NiAl, derived from measurements (three are those of functionals that match molecular beams, one of them RPBE), the mean absolute error was 0.41 eV (46% of the mean size) in rev-vdW-DF2, 0.50 (55%) in r²SCAN+rVV10, 0.35 (39%) in optB88-vdW and 0.16 (18%) in RPBE. On average rev-vdW-DF2 put the 7 from the gas 0.56 eV (77%) too low, the 5 splittings on the surface 0.29 eV (31%) too low and the 3 recombinations 0.28 eV (22%) too high. In rev-vdW-DF2, 29 differences between them of over 0.2 eV (0.87 on average) were 58% off, and 86% had the right sign. So rev-vdW-DF2 missed our pass mark (0.2 eV and 25%, with differences under 50% off and 85% right in sign). RPBE met it. Trends between faces are barely tested. No measured case had a halogen, a precursor or a large ligand, or was on Mo or a silicide.", "A random 162 steps were searched again on PET-MAD alone, about three times as hard and from another seed. In rev-vdW-DF2 its top was over 0.1 eV lower (about 14% of a typical barrier) in 24, and that much higher in 11. Only 10 of the lower ones were converged saddles that lead to the products, and those were at most 0.5 eV lower.", "As a test of the program alone, VASP made r²SCAN+rVV10 single points on the same structures for 1099 steps of smaller fragments without spin. Its barriers differed from our DFT code's by a mean 0.004 eV (0.6% of their mean size), and by at most 0.03."], "outcome": "The top is a saddle that was converged on DFT's forces, with a negative curvature along its mode. DFT relaxations from its two sides gave the structures before and after it. Those could stop at 0.05 eV/Å, so either may be a shelf and no true minimum.", "top_above_the_reactants_eV": {"rev-vdW-DF2": 1.32, "r²SCAN+rVV10": 1.36, "optB88-vdW": 1.38, "RPBE": 1.36, "range": "0.06 eV, 4% of their mean size (0.06 eV without RPBE)"}, "reaction_energy_eV": {"rev-vdW-DF2": 0.51, "r²SCAN+rVV10": 0.48, "optB88-vdW": 0.54, "RPBE": 0.52, "range": "0.06 eV, 12% of their mean size (0.06 eV without RPBE)", "signs": "agree"}, "rates": {"about": "By transition-state theory, at kT/h over the highest in free energy of the top and the two sides, with no tunnelling, diffusion or count of equivalent paths. Where two fragments meet, a constant is per site, and is to be multiplied by both coverages. The adsorbate's atoms vibrate harmonically on a rigid slab, with imaginary modes and those under 50 cm⁻¹ raised to that, which understates the entropy of what is loosely bound.", "°C": [200, 300, 400], "forward": {"rev-vdW-DF2_zero_point_change_to_the_top_eV": -0.23, "rev-vdW-DF2_prefactor_over_the_top_at_300_°C_per_s": "1.2e+13", "log10_rate_constant_per_s": {"rev-vdW-DF2": [1.4, 3.5, 5.0], "r²SCAN+rVV10": [0.9, 3.1, 4.7], "optB88-vdW": [0.7, 3.0, 4.5], "RPBE": [0.9, 3.1, 4.6], "range": [0.7, 0.5, 0.5], "range_without_RPBE": [0.7, 0.5, 0.5]}}, "backward": {"rev-vdW-DF2_zero_point_change_to_the_top_eV": -0.06, "rev-vdW-DF2_prefactor_over_the_top_at_300_°C_per_s": "1.2e+13", "log10_rate_constant_per_s": {"rev-vdW-DF2": [5.0, 6.5, 7.5], "r²SCAN+rVV10": [4.3, 5.9, 7.0], "optB88-vdW": [4.8, 6.3, 7.3], "RPBE": [4.7, 6.2, 7.3], "range": [0.7, 0.6, 0.5], "range_without_RPBE": [0.7, 0.6, 0.5]}}}, "in_rev-vdW-DF2": {"apart": {"CH2C(CH2)NH2*": "C to 1 Ni (×3); N to 1 Ni", "CH2C(CH2)NH*": "C to 1 Ni (×3); N to 1 Ni", "H*": "H to 2 Ni"}, "along_the_path": {"before": {"eV_against_the_top_on_the_structures_mesh": -1.31, "parting_N8–H9_Å": 1.02, "bonded": "C to 1 Ni (×3); N to 1 Ni"}, "top": {"eV_against_the_top_on_the_structures_mesh": 0.0, "parting_N8–H9_Å": 1.53, "bonded": "C to 1 Ni (×3); N to 1 Ni; H to 1 Ni"}, "after": {"eV_against_the_top_on_the_structures_mesh": -0.69, "parting_N8–H9_Å": 2.56, "bonded": "C to 1 Ni (×3); N to 1 Ni; H to 2 Ni"}}, "at_the_top": {"bonds_to_the_slab_Å": {"C1–Ni(s)": [2.02], "C4–Ni(s)": [2.21], "C5–Ni(s)": [2.07], "N8–Ni(s)": [2.06], "H9–Ni(s)": [1.62]}, "own_bonds_Å": {"C1–C4": 1.43, "C4–C5": 1.46, "C4–N8": 1.38}, "bader_charge_e": -0.39, "bader_charges_e": {"C1": -0.15, "C4": 0.38, "C5": -0.17, "N8": -1.04}, "work_function_eV": {"clean": 4.95, "with_it": 4.53}, "d_band_centre_of_the_bonded_atoms_when_clean_eV": -1.43, "largest_move_of_a_slab_atom_Å": 0.53, "wavenumbers_cm-1": "1162i 66 126 136 262 331 345 433 465 573 612 655 695 715 846 879 911 969 1022 1141 1317 1321 1338 1405 1431 2973 3012 3055 3094 3389", "structure_Å": "C1 0.00 0.00 2.04; H2 0.83 -0.53 2.52; H3 -0.99 -0.39 2.29; C4 0.13 1.41 1.83; C5 1.46 1.97 1.56; H6 1.52 3.05 1.72; H7 2.26 1.41 2.07; N8 -0.96 2.25 1.85; H9 -0.83 3.45 0.91; H10 -1.77 1.83 2.30; Ni(s) 0.53 0.09 0.09; Ni(s) 2.25 1.91 -0.35; Ni(s) -1.90 2.60 0.05"}}, "run_times": ["a search for a fragment's poses with the learned potential PET-MAD (82 atoms): 860 s on 16 vCPUs (Intel Xeon).", "a search for a step's saddles with the learned potential PET-MAD (82 atoms): 962 s on 16 vCPUs (Intel Xeon).", "rev-vdW-DF2 search for a saddle and its ends in our DFT code, with the learned potential PET-MAD choosing the steps, 2 runs (82 atoms): 525 to 630 s each on 16 vCPUs (AMD EPYC).", "rev-vdW-DF2 relaxation of a slab in our DFT code (72 atoms): 23 s on 16 vCPUs (AMD EPYC).", "rev-vdW-DF2 single point on a slab in our DFT code, with a search for lower electronic states, 3 runs (72 to 82 atoms): 21 to 255 s each on 16 vCPUs (AMD EPYC).", "r²SCAN+rVV10 single point on a slab in our DFT code, with a search for lower electronic states, 2 runs (72 to 82 atoms): 89 to 227 s each on 16 vCPUs (AMD EPYC, Intel Xeon).", "optB88-vdW single point on a slab in our DFT code, with a search for lower electronic states, 2 runs (72 to 82 atoms): 32 to 57 s each on 16 vCPUs (AMD EPYC, Intel Xeon).", "RPBE single point on a slab in our DFT code, with a search for lower electronic states, 2 runs (72 to 82 atoms): 26 to 66 s each on 16 vCPUs (AMD EPYC, Intel Xeon).", "searches for saddles and their ends with a learned potential, and not DFT (82 atoms): 16 s on one shared H100.", "rev-vdW-DF2 force constants of an adsorbate by finite differences in our DFT code, 2 runs (82 atoms): 386 to 1,376 s each on 16 vCPUs (AMD EPYC, Intel Xeon)."]}